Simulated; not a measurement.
{"formula": "Al2TiO5", "space_group": "Cmcm", "property": "point defect", "of": {"defect": "N on O's site", "site": ["O", "4c", 0, 0.2359, 0.25]}, "method": {"name": "r²SCAN supercell at one k-point, searched from several starting structures in PBEsol, relaxed in VASP, given its energies by single points in our DFT code, corrected for its size, and set against HSE06's band edges", "program": "VASP 6.6.1 for the supercells' structures, with our DFT code for their energies, our DFT code for the band edges and the permittivity, and pydefect 0.10.1 for the correction", "known_error": "Twenty-four acceptors' levels were 0.26 eV from measured ones on average, and mostly too deep; formation energies were 0.5 eV off for Schottky and Frenkel pairs, nearly all in halides, and a like calculation of neutral oxygen vacancies was 0.8 eV off. All those tests but the oxygen vacancies' had VASP's energies for the supercells, and not our DFT code's. The cells weren't relaxed again in our DFT code, which would usually change the energies only slightly. A capture's relaxation and emission peak are more sensitive to that."}, "notes": ["The remaining notes are on the crystal's structure and ground state.", "In a wide-gap oxide of Ti, V, Nb, Ta, Mo or W, the gap in r²SCAN is typically 0 to 15% below the measured edge of absorption, by our tests."], "caution": "Some of these results are doubtful; see the notes after them.", "values": {"host_band_gap_eV": 4.75, "stable_charges": null, "transition_levels": [{"charges": "+3/+2", "above_valence_band_eV": null, "below_conduction_band_eV": null}, {"charges": "+2/+1", "above_valence_band_eV": null, "below_conduction_band_eV": null}, {"charges": "+1/-1", "above_valence_band_eV": null, "below_conduction_band_eV": null}], "formation_energy_with_fermi_level_at_valence_band_top_eV": {"+3": null, "+2": null, "+1": null, "0": 3.02, "-1": 4.36}, "formation_energy_with_fermi_level_in_mid_gap_eV": 1.99, "growth_for_these_energies": {"favours_the_defect": "most", "chemical_potentials_from_elements_at_0_K_eV": {"N": -1.03, "O": -3.56}, "in_equilibrium_with": ["the phases into which the crystal would decompose, in its place", "N₂ gas at 1000 K and 1 bar", "solid Al₂O₃ from the Materials Project", "solid TiN from the Materials Project"]}, "unpaired_electrons": {"+3": null, "+2": null, "+1": 0, "-1": 0}, "capture_of_a_carrier": {"charge_before": 0, "captures": "electron", "zero_phonon_line_eV": 3.41, "relaxation_energy_eV": 1.06, "mean_phonon_energy_meV": 75, "huang_rhys_factor": null, "classical_barrier_to_nonradiative_capture_eV": null, "emission_peak_if_radiative_eV": 2.35, "emission_width_at_300_K_eV": 0.7}}, "structure": {"cell": {"a": 3.592, "b": 9.347, "c": 9.671}, "sites": [["Al", "8f", 0, 0.1405, 0.0557], ["Ti", "4c", 0, 0.8159, 0.25], ["O", "4c", 0, 0.2359, 0.25], ["O", "8f", 0, 0.0445, 0.617], ["O", "8f", 0, 0.3125, 0.5665]], "relaxed_in": "r²SCAN", "starting_structure": "a calculated one from the Materials Project"}, "ground_state": {"method": "r²SCAN", "program": "our DFT code", "energy_above_hull_meV_per_atom": 23, "magnetic_order": "none"}, "notes_on_the_results": {"notes": ["Charges from +3 to −1 were calculated, in a supercell of 96 atoms whose images lie 10.0 Å apart. There, at one mean-value k-point, away from Γ, VASP relaxed 17 defect structures with PBEsol, and then, with r²SCAN, the best at each charge that the defect held. A relaxation stops, often at its first step in the second functional, once it is predicted to gain under 4 meV more in the first or 8 meV in the second, and that gain is counted. One that runs out of steps may have up to 50 meV left. The size correction (after Kumagai and Oba) uses a static permittivity of 9 to 24 by axis. Of three sites it is on the one that is lowest at a charge of −1, by 0.89 and 0.91 eV in PBEsol. Its other charges were started only there, and on another site its levels may differ.", "Aligned by the mean electrostatic potential, HSE06's valence-band top lies 0.76 eV below r²SCAN's, and its conduction-band bottom 0.54 eV above r²SCAN's, whose gap is 3.45 eV with the supercell's settings. Unless it is said below, a deep level stays put while those edges move, so its depth changes by that edge's shift.", "The formation energies and levels are from single points in our DFT code with r²SCAN, at the same k-point, on the structures that VASP relaxed: the perfect cell's and the defect's at charges of +3, +2, +1, 0 and −1. The elements' energies are our DFT code's too, as the chemical potentials are. The structures, the spins, the orbitals that decide which states count and the relaxation that follows a capture are VASP's. So are r²SCAN's own gap and band edges above, and the energy by which the perfect crystal traps a carrier, which therefore compares only roughly with the energies here.", "At a charge of −1, it has 2 Ti at 1.89 Å and 2 Al at 2.02 Å, where O had 2 Ti at 1.95 Å and 2 Al at 2.08 Å. At a charge of +2, with one unpaired electron and 78% of the atoms' spin on one N and one O, it has 1 O at 1.35 Å and 2 Ti at 1.98 to 2.05 Å, where O had 2 Ti at 1.95 Å and 2 Al at 2.08 Å, and lies 0.3 Å off the site, and one O atom has moved 1.4 Å towards the defect's site. At a charge of +3, it has 1 O at 1.27 Å and 2 Ti at 2.01 to 2.10 Å, where O had 2 Ti at 1.95 Å and 2 Al at 2.08 Å, and lies 0.5 Å off the site, and one O atom has moved 1.5 Å towards the defect's site.", "These energies put the crystal 23 meV per atom above its competing phases of other formulas, which is within the functional's error, so it is taken as level with them, which narrows the chemical potentials' range or fixes them.", "At a charge of 0 the defect can capture an electron from the conduction-band bottom, which frees 3.41 eV. The atoms then move, by 1.4 amu^½ Å in mass-weighted distance, and give 1.06 eV to phonons, so the emission peaks at 2.35 eV. Of that relaxation, 0.37 eV is the correction for the cell's size, mostly for the ions' polarisation beyond it. The motion and its forces are only those within the cell. By the forces that set off that motion, the phonons' mean energy is 75 meV. That makes the band 0.66 eV wide at half its height in the cold, and 0.70 eV at 300 K. The classical barrier to capture and the Huang–Rhys factor are too sensitive to the small forces that were left on the initial structure to be given. Any error in HSE06's gap passes into these energies. This capture is at the level (0/−1), 1.35 eV above the valence-band top and 3.41 eV below the conduction-band bottom. That isn't among the levels above, since the state at a charge of 0 misses being stable by 0.09 eV where it comes nearest. In that state, with one unpaired electron and 67% of the atoms' spin on one N, it has 2 Ti at 1.96 Å and 2 Al at 2.13 Å, where O had 2 Ti at 1.95 Å and 2 Al at 2.08 Å. Stiff modes rule the phonons' mean energy, so a Huang–Rhys factor made from it would be a lower bound. The electron is taken from its band's edge, though by this method it first traps itself in this crystal, by 0.53 eV, which would lower the zero-phonon line by as much. In our tests in GaN, this method's emission peaks were 0.15 to 0.9 eV too low.", "The closed shell at a charge of +1 came out unstable beside a stable open one, from whose structure it wasn't started. So a lower form or spin of it may have been missed, and its energy and levels aren't settled.", "These numbers aren't settled, and are only for information. With the Fermi level at the valence-band top, the formation energy came out at 1.61 eV at a charge of +1.", "N₂ and O₂ are taken as no richer than at 1000 K and 1 bar, and all else is at 0 K. With the Fermi level near enough to the valence-band top, or less than 0.39 eV below the conduction-band bottom, its energy is below zero, so it would form until it had pushed the Fermi level back.", "By this method, the last hole at a charge of +3 is bound hardly more deeply, if at all, than one that traps itself in the perfect crystal, which gains 0.39 eV with its self-interaction avoided. So it may belong or pass to the host, and that charge may not be stable. Its structure at a charge of +1 isn't described here, and may differ by bonds that are broken or made. Only the nearest neighbours are listed, so longer bonds may be left out. In such a compound of Ti, HSE06's gap may be too wide as well as too narrow, and the levels' depths err with it. The edges' error also passes into the formation energies of charged states, and of those with a shallow or localised carrier.", "With two or more holes, this defect may have a lower structure than the search found, since the atoms around it can then bond or move in more ways than were tried. So the values that this is likeliest to change aren't given, and the others are for the structures that were found."]}, "run_times": {"this_property": ["Our DFT code, r²SCAN single point, 7 runs: from 15 s (16 atoms, 80 k-points) to 1.7 min (96 atoms, 1 k-point, spin-polarised) on 4 vCPUs (Intel Xeon), summing to 6.9 min.", "Our DFT code, HSE06 single point with band energies (16 atoms, 48 k-points, bands at 3 k-points): 32 s on 16 vCPUs (AMD EPYC).", "Our DFT code, r²SCAN single point with band energies (16 atoms, 108 k-points, bands at 4 k-points): 4 s on 4 vCPUs (AMD EPYC).", "Our DFT code, r²SCAN DFPT Γ-point phonons, permittivity and Born charges with their ground state (16 atoms, 80 k-points, further k-points of its own for the field's response): 14 s on 16 vCPUs (AMD EPYC).", "pydefect, finite-size charge corrections, 20 runs: 2 to 4 s each on 4 vCPUs, summing to 60 s.", "Its runs, timed or not, include those on the perfect crystal, and any on an element, but not those behind its hull of competing phases."]}}